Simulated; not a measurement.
{"material": "Pm-3m Pd₃Sn(111) on P4₂/mnm TaO₂(100)", "family": "joints between two conductors", "design": {"substrate": "TaO2", "film": "Pd3Sn", "fit": 1}, "method": "One abrupt interface between two stoichiometric slabs in vacuum, at 0 K, with the film strained to the substrate. Indices are on the axes of each space group's standard setting. Each crystal was relaxed beforehand in r²SCAN+rVV10 in VASP. The learned potential PET-MAD ranked its faces and endings, and with D3 chose the arrangement, and but for magnetic metals and some other magnets set the film's thinning and inner displacements and each slab's far face, which DFT holds as they are. r²SCAN+rVV10 in our DFT code (PAW, 480 eV, dipole correction) relaxed up to 6 Å on each side of the interface, and the same atoms of each slab alone, for up to three pairs of endings. The values are those of the pair with the highest work of separation less the cost of its two cuts, which is the potential's less what the bare slabs gain in DFT.", "check_against_measurements": {"summary": "The works were compared with published values for 30 pairs. The 6 pairs of solid elements, whose values rest on estimated surface energies, were 0.27 J/m² off (root mean square), but the 24 of a metal on a carbide, nitride or boride, mostly measured as liquid drops and then raised by 28% (the median by which the solid metals' calculated surface energies exceed their liquids' measured surface tensions), were 1.3 J/m² too high on average, and their differences hardly beat predicting none (1.15 against 1.26 J/m²). The work functions of 41 faces, nearly all of elements, were 0.31 eV off, and 0.11 eV too low on average. Works between other compounds, and the distance, are unchecked. About a fifth of the library was added after this comparison: most of its magnets, ordered alloys and semimetals, every crystal of over 24 atoms, and those with Pr, Nd or a noble gas.", "properties": {"work of separation": {"bar": "missed, with an error in a change of 1.18 J/m², against a bar of 0.45 and 1.44 for predicting no change", "least_change_taken_as_resolved": "1.45 J/m²"}, "contact potential": {"bar": "missed, with an error in a change of 0.41 eV, against a bar of 0.30 and 0.82 for predicting no change", "least_change_taken_as_resolved": "0.45 eV"}}}, "warnings": ["Nothing tests how far the two crystals would react in time, or whether this interface could be grown. Other faces, endings or oxygen contents can give very different values."], "substrate": {"formula": "TaO2", "space_group": "P4_2/mnm", "lattice_lengths_A": [4.948, 4.948, 2.853], "face": "(100)", "cells_in_the_ending": 1, "outer_planes_before_relaxing": "O, Ta at 1.1 Å, O at 2.1 Å, O at 2.5 Å", "on_the_relaxed_bare_face": "each element's outermost atom lies at a depth of 0.0 Å for O and 1.0 Å for Ta", "bare_work_function_eV": 4.34}, "film": {"formula": "Pd3Sn", "space_group": "Pm-3m", "lattice_lengths_A": [3.993, 3.993, 3.993], "face": "(111)", "cells_in_the_ending": 1, "outer_planes_before_relaxing": "Pd₃Sn, Pd₃Sn at 2.3 Å", "on_the_relaxed_bare_face": "each element's outermost atom lies at a depth of 0.0 Å for Sn and 0.0 Å for Pd", "note": "The lattice lengths are the unstrained crystal's, and the bare levels the strained film's.", "bare_work_function_eV": 4.7}, "fit": "1 cell of Pd₃Sn(111) on 2 of TaO₂(100), with [1-10] along [001], in 28.2 Å² and 50 atoms; the film is strained by +1.2% and +1.1% in the plane and −0.8% along its normal", "values": {"work_of_separation_J_per_m2": 1.28, "shortest_distance_across_A": 2.37, "contact_potential_eV": 0.36}, "standard_errors": {}, "definitions": {"work_of_separation_J_per_m2": "The energy to part the interface into two relaxed slabs, with the film still strained.", "shortest_distance_across_A": "The shortest distance between an atom of the substrate and one of the film.", "contact_potential_eV": "The film's work function less the substrate's, on the bare faces that join."}, "search": ["the learned potential PET-MAD, with D3's dispersion, relaxed 32 placings, and has a work of separation of 1.22 J/m² for this one", "TaO₂ ends, before relaxing and in one cell of its face, in O, Ta at 1.1 Å, O at 2.1 Å, O at 2.5 Å", "Pd₃Sn ends, before relaxing and in one cell of its face, in Pd₃Sn, Pd₃Sn at 2.3 Å"], "other_endings": [], "bonding": "shortest distance across 2.37 Å (Pd–O, the film's atom first); contacts within 1.17 times their covalent radii and 0.7 Å of both atoms' shortest: Pd–O 7.1 per nm² at 2.37 Å, Pd–Ta 10.6 per nm² at 2.56–3.02 Å", "structure": {"cell_A": [[-5.707, 0.0, 0.0], [-2.853, -4.948, 0.0], [0.0, 0.0, 38.4]], "symbols": "O Ta O O Ta O O Ta O O Ta O O Ta O O Ta O O Ta O O Ta O O Ta O O Ta O Pd Pd Pd Sn Pd Pd Pd Sn Pd Pd Pd Sn Pd Pd Pd Sn Pd Pd Pd Sn", "substrate_atoms": 30, "positions_from_the_learned_potential_A": [[-4.28, -4.56, 7.68], [-2.85, -0.05, 8.92], [-4.28, -1.33, 9.61], [-5.71, -3.67, 10.27], [-4.28, -2.49, 11.3], [-5.71, -1.33, 12.26], [-4.28, -3.85, 12.72], [-2.85, 0.0, 13.76], [-4.27, -1.15, 14.69], [-5.71, -3.55, 15.27], [-4.16, -2.44, 16.26], [-5.71, -1.17, 16.94], [-4.42, -3.45, 18.01], [-5.71, -4.41, 19.32], [-4.36, -0.6, 19.33], [-7.13, -4.56, 7.68], [-5.7, -0.05, 8.92], [-1.42, -1.33, 9.61], [-2.86, -3.67, 10.27], [-7.13, -2.49, 11.3], [-2.86, -1.33, 12.26], [-7.14, -3.85, 12.72], [0.0, 0.0, 13.76], [-1.44, -1.15, 14.69], [-2.86, -3.56, 15.11], [-1.56, -2.44, 16.27], [-2.86, -1.16, 17.04], [-6.99, -3.45, 18.01], [-2.85, -4.69, 18.17], [-1.35, -0.6, 19.33], [-4.27, -2.29, 30.64], [-1.43, -2.28, 30.64], [-2.85, -4.75, 30.64], [-5.71, -4.76, 30.72], [-1.44, -0.63, 28.41], [-4.28, -0.63, 28.41], [-5.71, -3.11, 28.41], [-2.85, -3.1, 28.43], [-7.14, -3.93, 26.15], [-4.28, -3.93, 26.15], [-2.86, -1.46, 26.15], [-5.71, -1.46, 26.15], [-4.29, -2.31, 23.87], [-1.43, -2.31, 23.87], [-2.86, -4.76, 23.91], [-5.71, -4.77, 23.85], [-1.42, -0.59, 21.64], [-4.27, -0.59, 21.65], [-5.71, -3.05, 21.47], [-2.85, -3.06, 21.62]], "relaxed_positions_A": [[-4.28, -4.56, 7.68], [-2.85, -0.05, 8.92], [-4.28, -1.33, 9.61], [-5.71, -3.67, 10.27], [-4.28, -2.49, 11.3], [-5.71, -1.33, 12.26], [-4.28, -3.85, 12.72], [-2.85, 0.0, 13.76], [-4.29, -1.11, 14.71], [-5.71, -3.58, 15.27], [-4.16, -2.48, 16.28], [-5.71, -1.16, 16.97], [-4.44, -3.43, 18.05], [-5.71, -4.37, 19.37], [-4.37, -0.54, 19.39], [-7.13, -4.56, 7.68], [-5.7, -0.05, 8.92], [-1.42, -1.33, 9.61], [-2.86, -3.67, 10.27], [-7.13, -2.49, 11.3], [-2.86, -1.33, 12.26], [-7.14, -3.85, 12.72], [0.0, 0.0, 13.76], [-1.42, -1.11, 14.71], [-2.86, -3.48, 15.0], [-1.55, -2.48, 16.28], [-2.86, -1.21, 17.02], [-6.98, -3.43, 18.05], [-2.85, -4.68, 18.16], [-1.34, -0.55, 19.38], [-4.28, -2.22, 30.75], [-1.43, -2.21, 30.76], [-2.85, -4.68, 30.76], [-5.72, -4.69, 30.84], [-1.45, -0.56, 28.53], [-4.29, -0.56, 28.52], [-5.71, -3.04, 28.53], [-2.86, -3.03, 28.55], [-7.14, -3.86, 26.27], [-4.29, -3.86, 26.27], [-2.86, -1.39, 26.27], [-5.71, -1.39, 26.27], [-4.31, -2.25, 23.99], [-1.4, -2.26, 23.99], [-2.86, -4.72, 24.02], [-5.71, -4.73, 23.96], [-1.43, -0.59, 21.75], [-4.29, -0.58, 21.76], [-5.69, -3.04, 21.55], [-2.85, -3.03, 21.8]], "largest_force_eV_per_A": 0.018}, "run_times": ["structure search with the learned potential PET-MAD and D3 (50 atoms): 121 s on 16 vCPUs (AMD EPYC).", "r²SCAN+rVV10 relaxation of a slab in our DFT code, 3 runs (20 to 50 atoms): 23 to 169 s each on 16 vCPUs (AMD EPYC).", "r²SCAN+rVV10 single point of a slab in our DFT code, 3 runs (20 to 50 atoms): 44 to 103 s each on 16 vCPUs (AMD EPYC, Intel Xeon)."]}